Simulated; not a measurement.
{"series": "the O 1s line of O that is bonded to four Hf and one Ti at an interface, from that of the monoclinic HfO₂(010) there, by the stack", "what_changes": "the stack, and the atom's own place and strain", "about": "These values are gathered from the members' own records, and the series may have further members that aren't given here. A pair of members is compared in the methods that have both. The methods disagree on it if two put it in opposite orders, each by more than any stated margin, and it's otherwise too close to tell if one is within that margin. Signs are counted likewise. A percentage is null where the mean size is within the margin. Agreement between methods doesn't show that they're right.", "quantities": [{"quantity": "its shift, in eV", "methods_and_checks": ["XPS binding energies by ΔSCF in VASP 6.6.1, with plane waves to 420 eV and PAW potentials, in the meta-GGA r²SCAN, the meta-GGA LAK and the GGA PBEsol, each self-consistent. A binding energy is the total energy with one core electron taken from one atom, less the ground state's, with the atoms held. The valence electrons relax about the hole. The hole is spherical and has no spin, and the other core electrons are frozen, so there are no multiplets, spin–orbit splittings, satellites or widths. The structures were relaxed beforehand in our DFT code's r²SCAN. The runs have the one k-point (¼, ¼, 0), 0.2 eV of Gaussian smearing and no spin. The electron goes to the Fermi level, so the cell stays neutral. The hole's periodic images are removed by this study's own model of a Gaussian charge between grounded plates, with the oxide's calculated optical permittivity. The metal's electrons screen the hole, partly on its own atom, whose gain is counted in the bands within about 1 eV of the Fermi level. Holes are made only in the metal and within about 5.5 Å of it, since in so small a cell a further one and its images can pull the oxide's conduction band down to the Fermi level. Each binding energy is calculated as a difference from the same line in a gas, and put on an absolute scale by the measured O 1s at 539.9 eV in H₂O (as given in Huang, J. Chem. Theory Comput., 20, 7990, 2024). A shift uses no measured value. Against measurements, this study's HSE06 values (r²SCAN's at metals) were off on average by 0.32 eV (28.4%) in 55 shifts of atoms at interfaces or defects (with the right sign in 50 of the 51 of 0.3 eV or more), 0.33 eV (12.1%) in 16 shifts between layers (with the right sign in 16 of the 16 of 0.3 eV or more) and 0.42 eV (42% of a typical shift of 1 eV) in 38 lines counted from another element's or from a metal's Fermi level. Our marks are 25% with nine right signs in ten for each of the first two groups, and 0.5 eV for the third. By those, the first misses. Without GeO₂'s values, whose miss led us to change Ge's PAW file, the first group was 0.29 eV (26.6%) off, and the first misses. 49 more measured values have no calculated one. A measured peak's assignment to a bonding is itself often inferred, and some were measured on another shell, as Ga's and Ge's 3d. Of the shifts in the first two groups, O's 12 were 0.50 eV (32.1%) off. As a test of the frozen core, HSE06's shifts between gas molecules were set against all-electron ΔSCF in PySCF: O 1s was, on average over 15 shifts, 0.02 eV (1%) off. Each value is one atom's, in one small model, and atoms of one bonding differ by a few tenths of an eV in a glass. The core is frozen but for the hole."], "members": [{"member": "O121 in a stack of monoclinic HfO₂(010) between TiN(001) electrodes, 2.2 Å into the monoclinic HfO₂(010) from the electrode's outer plane at interface 1", "note": "The electrode has drawn O outwards, so that the oxide's outer layers are rebuilt and have O vacancies of their own. At a gate the oxide's mean line has the screening of up to three holes, which the metal screens unevenly, so it's uncertain by a few tenths of an eV.", "r²SCAN": 0.58, "LAK": 0.59, "PBEsol": 0.54}, {"member": "O269 in a stack of monoclinic HfO₂(010) between TiN(001) electrodes, 2.2 Å into the monoclinic HfO₂(010) from the electrode's outer plane at interface 2", "note": "The electrode has drawn O outwards, so that the oxide's outer layers are rebuilt and have O vacancies of their own. At a gate the oxide's mean line has the screening of up to three holes, which the metal screens unevenly, so it's uncertain by a few tenths of an eV.", "r²SCAN": 0.09, "LAK": 0.07, "PBEsol": 0.15}], "agreement": {"margin": 0.1, "all methods": {"on_each_member's_sign": {"agree": 1, "disagree": 0, "too_close_to_tell": 1}, "on_each_pair's_order": {"agree": 1, "disagree": 0}}, "LAK against r²SCAN": {"on_each_member's_sign": {"agree": 1, "disagree": 0, "too_close_to_tell": 1}, "on_each_pair's_order": {"agree": 1, "disagree": 0}, "mean_difference": -0.005, "mean_absolute_difference_as_percent_of_the_mean_size": 4.5, "mean_absolute_difference_in_changes_between_members_as_percent_of_their_mean_size": 6.1}, "PBEsol against r²SCAN": {"on_each_member's_sign": {"agree": 1, "disagree": 0, "too_close_to_tell": 1}, "on_each_pair's_order": {"agree": 1, "disagree": 0}, "mean_difference": 0.01, "mean_absolute_difference_as_percent_of_the_mean_size": 14.9, "mean_absolute_difference_in_changes_between_members_as_percent_of_their_mean_size": 20.4}}}]}